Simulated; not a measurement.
{"material": "amorphous Nb₀.₉Ga₀.₁O₂.₄ on InGaAs₂", "family": "amorphous insulators on silicon, germanium and other cubic channels", "design": {"channel": "InGaAs2", "host": "Nb", "guest": "Ga", "share": 0.1, "nitrogen": 0}, "what": "one cell of amorphous Nb₀.₉Ga₀.₁O₂.₄", "formula": "Ga3Nb27O72", "method": "Quenched from the melt with the learned potential PET-MAD, which also gave the vibrations, and relaxed with its cell in r²SCAN (our DFT code). The gap with vibrations is from one snapshot, so its difference from the gap at rest is noisy. A gap is at Γ. It passes over one filled level for every 20 anions, and up to as many empty ones that are spread over fewer than ten atoms. Our DFT code is version 0.2.0, and VASP is version 6.6.1, in our patched build r10. PET-MAD gives forces in two ways, as the gradient of its energy and by a quicker direct prediction, which needn't agree with it. This cell was quenched with the gradient, and the glasses in the method's own check against measurements with the direct forces. The optical permittivity is from r²SCAN in VASP.", "check_against_measurements": {"summary": "This method failed its check, against internal photoemission from one group on 12 channels and photoemission from seven groups on silicon. Between channels, a change in the insulator's conduction edge over the channel's valence edge was 0.68 eV off (root mean square), where 0.5 was allowed and predicting no change gives 0.70. A change of insulator was 0.69 eV off for electrons, against 0.64, and 0.87 for holes, against 0.92. Without silica, both were about twice as far off as predicting no change. Against internal photoemission, the conduction edges of insulators other than silica lay 0.5 eV too low on silicon, on average, and 0.5 eV too high on germanium. Barriers for holes were 0.7 eV too high on average, and Al₂O₃'s and HfO₂'s on silicon 0.9 to 2.3 eV too high. Nine of the alloy channels weren't compared, SiGe among them. The channel's gap, which the barrier for electrons subtracts, is unchecked, as are the density, the permittivity and the bonds.", "properties": {}}, "caveats": ["By our own rule, a cell is partly crystallised if its cations' strongest Bragg peak is over half a perfect crystal's. Glassy ones have 0.15 to 0.4 of it, and some lie between.", "The hybrid's gaps of these glasses can miss those of real films by about 2 eV either way. Silica's is 9.9 eV against a measured 8.9 (Afanas'ev and Stesmans, 2000)."], "quench_ps": 14.1, "partly_crystallised": false, "density_g_cm3": 4.017, "optical_permittivity_zz": 4.106, "gap_ev": {"r2scan": 3.577, "hse06": 4.602, "dielectric_dependent_pbe0": 5.308, "dielectric_dependent_pbe0_with_vibrations": 5.125}, "cations": {"Ga": {"anions_around": 4.0, "median_bond_angstrom": 1.842}, "Nb": {"anions_around": 5.222, "median_bond_angstrom": 1.942}}, "largest_force_left_ev_angstrom": 0.056, "structure_from_learned_potential": {"lattice_angstrom": [[11.754, 0.0, 0.0], [0.0, 11.754, 0.0], [0.0, 0.0, 11.754]], "sites_fractional": [["Ga", 0.0265, 0.9365, 0.2867], ["O", 0.895, 0.418, 0.7123], ["Nb", 0.6719, 0.6594, 0.5425], ["O", 0.0509, 0.5662, 0.8286], ["Nb", 0.2096, 0.3514, 0.4929], ["O", 0.9976, 0.4552, 0.177], ["O", 0.7147, 0.4562, 0.1172], ["Nb", 0.0759, 0.6305, 0.5103], ["O", 0.0226, 0.7935, 0.5181], ["O", 0.9555, 0.6163, 0.6162], ["O", 0.583, 0.4746, 0.8943], ["Nb", 0.7126, 0.4204, 0.9622], ["O", 0.9342, 0.2238, 0.1092], ["O", 0.3612, 0.5951, 0.8098], ["O", 0.3467, 0.3766, 0.9379], ["Nb", 0.3832, 0.7367, 0.5017], ["Nb", 0.5547, 0.1352, 0.3759], ["Nb", 0.6689, 0.9833, 0.6286], ["Ga", 0.3208, 0.2231, 0.7441], ["Nb", 0.3117, 0.2765, 0.0517], ["O", 0.3324, 0.08, 0.683], ["O", 0.2193, 0.201, 0.8677], ["O", 0.2559, 0.3146, 0.6405], ["O", 0.7241, 0.149, 0.3827], ["O", 0.7074, 0.0909, 0.7382], ["O", 0.0322, 0.6058, 0.3684], ["O", 0.4169, 0.5672, 0.0578], ["O", 0.8477, 0.8324, 0.3528], ["O", 0.9136, 0.0272, 0.2258], ["Nb", 0.0151, 0.6431, 0.1952], ["O", 0.5609, 0.1617, 0.2099], ["O", 0.3823, 0.3479, 0.1805], ["Nb", 0.8296, 0.7662, 0.9846], ["Nb", 0.6086, 0.2109, 0.8193], ["O", 0.2066, 0.7874, 0.7502], ["O", 0.1612, 0.2696, 0.1027], ["O", 0.8687, 0.7291, 0.8345], ["Nb", 0.3164, 0.6506, 0.142], ["Nb", 0.083, 0.1178, 0.8437], ["O", 0.5893, 0.2588, 0.9813], ["Nb", 0.9181, 0.5809, 0.7722], ["O", 0.246, 0.7181, 0.9958], ["O", 0.2288, 0.9365, 0.5271], ["Nb", 0.8347, 0.2808, 0.7077], ["O", 0.7672, 0.284, 0.8754], ["O", 0.8831, 0.9037, 0.034], ["O", 0.3463, 0.4154, 0.4446], ["O", 0.7278, 0.5797, 0.6547], ["O", 0.5792, 0.49, 0.2822], ["Nb", 0.3137, 0.7385, 0.8591], ["O", 0.9473, 0.2402, 0.3325], ["O", 0.7253, 0.6788, 0.0773], ["O", 0.023, 0.0622, 0.976], ["O", 0.814, 0.0108, 0.5528], ["O", 0.9788, 0.0033, 0.43], ["Nb", 0.7057, 0.5943, 0.2172], ["O", 0.7172, 0.6097, 0.4047], ["O", 0.167, 0.596, 0.1645], ["O", 0.3655, 0.9074, 0.831], ["Nb", 0.0427, 0.3166, 0.2117], ["Nb", 0.2737, 0.9341, 0.6939], ["O", 0.5516, 0.0657, 0.8906], ["O", 0.237, 0.6724, 0.505], ["O", 0.3933, 0.8308, 0.623], ["O", 0.8554, 0.6048, 0.2426], ["O", 0.4761, 0.7548, 0.923], ["O", 0.6767, 0.2945, 0.687], ["O", 0.4219, 0.8231, 0.3789], ["Nb", 0.5656, 0.1132, 0.063], ["O", 0.5842, 0.8912, 0.7308], ["Nb", 0.511, 0.8563, 0.2314], ["Ga", 0.4324, 0.5054, 0.9132], ["O", 0.115, 0.4683, 0.5367], ["Nb", 0.888, 0.0742, 0.0798], ["O", 0.1255, 0.0017, 0.7488], ["Nb", 0.885, 0.8665, 0.4905], ["O", 0.8809, 0.2295, 0.558], ["O", 0.149, 0.3429, 0.3298], ["O", 0.3932, 0.144, 0.0489], ["Nb", 0.241, 0.0528, 0.4209], ["O", 0.4691, 0.2581, 0.7728], ["O", 0.3902, 0.0887, 0.3844], ["Nb", 0.5472, 0.8902, 0.8913], ["O", 0.6912, 0.8517, 0.9285], ["O", 0.366, 0.7989, 0.173], ["O", 0.3666, 0.5748, 0.2835], ["O", 0.0464, 0.7937, 0.2351], ["O", 0.6013, 0.7324, 0.2417], ["O", 0.1756, 0.1827, 0.4787], ["O", 0.9545, 0.6782, 0.0535], ["Nb", 0.8749, 0.1404, 0.4272], ["O", 0.5722, 0.0571, 0.5331], ["O", 0.532, 0.9448, 0.0806], ["Nb", 0.4398, 0.4293, 0.3073], ["O", 0.7313, 0.0895, 0.0557], ["O", 0.9628, 0.1924, 0.7773], ["O", 0.8195, 0.5132, 0.9034], ["O", 0.1659, 0.0091, 0.2892], ["O", 0.733, 0.8166, 0.5662], ["O", 0.5074, 0.6404, 0.5333], ["O", 0.5144, 0.2855, 0.3846], ["O", 0.5767, 0.972, 0.3121]]}, "structure_after_r2scan": {"lattice_angstrom": [[11.762, -0.057, -0.155], [-0.057, 11.716, -0.097], [-0.155, -0.097, 11.61]], "sites_fractional": [["Ga", 0.0285, 0.9398, 0.2879], ["O", 0.8939, 0.4133, 0.7139], ["Nb", 0.6745, 0.6575, 0.5466], ["O", 0.0481, 0.5687, 0.8301], ["Nb", 0.2142, 0.358, 0.4992], ["O", 0.996, 0.4572, 0.1752], ["O", 0.7153, 0.4552, 0.1211], ["Nb", 0.0758, 0.6316, 0.515], ["O", 0.0252, 0.7926, 0.5173], ["O", 0.9503, 0.6159, 0.6149], ["O", 0.5813, 0.4756, 0.8929], ["Nb", 0.7106, 0.4216, 0.9634], ["O", 0.9353, 0.2217, 0.1091], ["O", 0.3557, 0.589, 0.8001], ["O", 0.3488, 0.3724, 0.9292], ["Nb", 0.3831, 0.7343, 0.4945], ["Nb", 0.558, 0.1424, 0.3803], ["Nb", 0.6737, 0.9803, 0.6297], ["Ga", 0.3217, 0.2255, 0.7522], ["Nb", 0.3087, 0.2758, 0.0448], ["O", 0.3225, 0.0816, 0.6869], ["O", 0.2211, 0.1979, 0.8761], ["O", 0.2628, 0.3215, 0.648], ["O", 0.7271, 0.1528, 0.384], ["O", 0.7189, 0.0828, 0.7463], ["O", 0.0355, 0.6008, 0.3699], ["O", 0.4139, 0.5655, 0.0535], ["O", 0.8411, 0.8339, 0.3525], ["O", 0.9102, 0.0318, 0.2343], ["Nb", 0.0157, 0.6422, 0.1979], ["O", 0.5616, 0.1636, 0.2119], ["O", 0.3791, 0.3515, 0.178], ["Nb", 0.8265, 0.7625, 0.9858], ["Nb", 0.6129, 0.2057, 0.8172], ["O", 0.2002, 0.7828, 0.7389], ["O", 0.1607, 0.2734, 0.1001], ["O", 0.8649, 0.7289, 0.8338], ["Nb", 0.3158, 0.6509, 0.1374], ["Nb", 0.0827, 0.1123, 0.8526], ["O", 0.5921, 0.2582, 0.9806], ["Nb", 0.9143, 0.5792, 0.7712], ["O", 0.2434, 0.7134, 0.9868], ["O", 0.2252, 0.941, 0.5221], ["Nb", 0.8377, 0.2732, 0.7065], ["O", 0.7654, 0.2858, 0.8735], ["O", 0.8796, 0.9014, 0.0405], ["O", 0.3497, 0.4229, 0.4489], ["O", 0.7265, 0.5755, 0.6604], ["O", 0.5758, 0.4938, 0.2812], ["Nb", 0.3087, 0.7332, 0.8496], ["O", 0.9517, 0.2431, 0.3322], ["O", 0.7229, 0.6764, 0.0777], ["O", 0.0251, 0.0551, 0.9841], ["O", 0.8137, 0.0101, 0.5479], ["O", 0.9842, 0.002, 0.4342], ["Nb", 0.7054, 0.5956, 0.2206], ["O", 0.7216, 0.6071, 0.4085], ["O", 0.1665, 0.5984, 0.1619], ["O", 0.3603, 0.9037, 0.8286], ["Nb", 0.0454, 0.32, 0.2115], ["Nb", 0.2669, 0.9332, 0.6903], ["O", 0.5517, 0.0638, 0.8866], ["O", 0.2375, 0.6708, 0.5025], ["O", 0.3874, 0.8301, 0.6179], ["O", 0.856, 0.6093, 0.2444], ["O", 0.4736, 0.7488, 0.9126], ["O", 0.6802, 0.2792, 0.6777], ["O", 0.4176, 0.8269, 0.3742], ["Nb", 0.5633, 0.1138, 0.0626], ["O", 0.582, 0.8888, 0.7261], ["Nb", 0.5107, 0.8577, 0.2319], ["Ga", 0.431, 0.5048, 0.907], ["O", 0.1167, 0.4703, 0.5452], ["Nb", 0.8857, 0.072, 0.0824], ["O", 0.1212, 0.9961, 0.7545], ["Nb", 0.886, 0.866, 0.4913], ["O", 0.8926, 0.2246, 0.5583], ["O", 0.1526, 0.3497, 0.3312], ["O", 0.3929, 0.1451, 0.0479], ["Nb", 0.243, 0.0601, 0.4203], ["O", 0.4742, 0.254, 0.769], ["O", 0.3925, 0.0962, 0.3883], ["Nb", 0.5447, 0.8865, 0.8878], ["O", 0.6876, 0.8479, 0.9282], ["O", 0.3669, 0.8006, 0.1631], ["O", 0.367, 0.5812, 0.284], ["O", 0.0462, 0.7945, 0.2417], ["O", 0.6029, 0.7357, 0.2449], ["O", 0.1775, 0.1892, 0.4803], ["O", 0.9522, 0.6777, 0.0547], ["Nb", 0.8809, 0.1392, 0.4219], ["O", 0.5783, 0.062, 0.5375], ["O", 0.531, 0.9458, 0.0767], ["Nb", 0.4371, 0.4339, 0.3084], ["O", 0.73, 0.0901, 0.0568], ["O", 0.9626, 0.1877, 0.7868], ["O", 0.8171, 0.5143, 0.9048], ["O", 0.1656, 0.0179, 0.285], ["O", 0.7389, 0.8144, 0.5716], ["O", 0.5109, 0.6437, 0.5286], ["O", 0.5188, 0.2923, 0.3884], ["O", 0.575, 0.9766, 0.3129]]}, "run_times": ["r²SCAN and HSE06 on the channel's crystal in our DFT code (8 atoms): 279 s on 16 vCPUs (AMD EPYC).", "melt and quench of the insulator on the channel with PET-MAD, 10 runs (236 atoms): 868 to 1,286 s each on 16 vCPUs (AMD EPYC).", "r²SCAN relaxation of the stack in our DFT code, 10 runs (236 atoms): 397 to 866 s each on 16 vCPUs (AMD EPYC, Intel Xeon).", "melt, quench and vibrations of the glass with PET-MAD, on its energy's gradient, 6 runs (102 atoms): 3,285 to 3,329 s each on 4 vCPUs (AMD EPYC).", "r²SCAN relaxation of the glass in our DFT code, 6 runs (102 atoms): 168 to 467 s each on 16 vCPUs (AMD EPYC, Intel Xeon).", "levels of the glass in our DFT code, once with HSE06 and twice with dielectric-dependent PBE0, 6 runs (102 atoms): 267 to 766 s each on 16 vCPUs (AMD EPYC, Intel Xeon)."]}